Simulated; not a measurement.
{"formula": "Fe0.5Ni1.5MnAl", "space_group": "I4/mmm", "property": "random alloy", "of": {"alloy": "(Fe1-xNix)2MnAl", "x": 0.75}, "method": {"name": "r²SCAN on a special quasirandom cell of 64 atoms, at 0 K and without the entropy of mixing", "program": "Our DFT code, and icet 4.0 for the arrangement", "known_error": "We have no test on such alloys, and in our tests on eight alloys of two metals, the mixing energy missed the measured or fitted one by 17 meV per atom on average, and by 48 in Cu–Au."}, "notes": ["In our tests on metals, r²SCAN made strong magnets' moments 14% too large on average, and gave moments to many that have no magnetic order, which can also shift a mixing energy.", "The distances are means over each shared site's 8 nearest atoms.", "r²SCAN puts the magnetic metals Cr, Fe and Co too low in energy beside many of their compounds, so one that has been made can seem unstable, most of all where that element is among its competing phases. In our tests, the formation energies of CoSb, Co₂P, Zr₂Co, HfCo₂, FeGe, FeSi and Cr₃Si lay about 0.1 to 0.2 eV per atom above measured ones, but those of Pt's alloys with Cr or Fe (CrPt₃, FePt, FePt₃ and Fe₃Pt) lay about as far below."], "structure": {"cell": {"a": 4.086, "c": 5.756}, "sites": [[{"Fe": 0.25, "Ni": 0.75}, "4d", 0, 0.5, 0.25], ["Mn", "2a", 0, 0, 0], ["Al", "2b", 0, 0, 0.5]], "relaxed_in": "r²SCAN", "starting_structure": "one between the relaxed Fe2MnAl and Ni2MnAl, both begun in the structure of Fe2MnAl, which is a calculated one from the Materials Project"}, "values": {"mixing_energy_meV_per_atom": 2.3, "interaction_parameter_eV_per_shared_site": 0.025, "formation_energy_eV_per_atom": -0.403, "net_spin_moment_μB_per_atom": 1.33, "mean_sizes_of_spin_moments_in_atomic_spheres_μB": {"Ni": 0.69, "Fe": 2.0, "Mn": 3.45, "Al": 0.07}, "density_g_per_cm3": 6.84, "volume_Å3_per_atom": 12.01, "volume_above_vegards_law_percent": -1.8, "mean_nearest_neighbour_distances_Å": {"Fe–Mn": 2.51, "Fe–Al": 2.49, "Ni–Mn": 2.5, "Ni–Al": 2.5}}, "ground_state": {"method": "r²SCAN", "program": "our DFT code", "energy_above_hull_meV_per_atom": 24}, "repeats": [{"of": "a random alloy's supercell", "report": ["VASP and our DFT code each calculated the alloy's cell and its end members' again in r²SCAN, with the atoms held. The cell had fewer k-points than for its values, whose error the two codes share.", "VASP's mixing energy is 0.2 meV per atom lower, and its forces on the cell differ by up to 0.01 eV/Å.", "The cell's net moment is 85.4 μB in VASP, and 85.2 in our DFT code."], "run_times": {"this_calculation": ["Our DFT code, r²SCAN single point (64 atoms, 4×4×4 k-mesh, spin-polarised): 5.2 min on 16 vCPUs (AMD EPYC).", "Our DFT code, r²SCAN single point (8 atoms, 968 k-points, spin-polarised): 23 s on 4 vCPUs (AMD EPYC)."]}}], "notes_on_the_results": {"notes": ["Ni2MnAl keeps this space group, but differs much from Fe2MnAl in its atoms' places or its cell's shape, and the mixing energy and Vegard's law are taken from that form.", "Among measured and predicted phases the hull is of Ni2MnAl (I4/mmm), Mn2NiAl (P4/nmm), Fe5Al (C2/m) and NiAl (Pm-3m), and lies 22 meV per atom below those end members.", "The mixing energy takes the end members on the cell's own k-points, and would be 2.7 meV per atom with them on their usual meshes. In our tests on small cells of metals, the k-points left errors of up to 4 meV per atom in the mixing energy.", "The cell's spins were started in the ferromagnetic order that was found for Ni2MnAl. Another cell, which was started in Fe2MnAl's order, gave a mixing energy of 51.4 meV per atom, at x = 0.75. No other start was tried, so a lower state may exist, and a real alloy's spins may be disordered. The mixing energy is taken from each end member's own lowest state, which for Fe2MnAl is antiferromagnetic.", "The structure is the supercell's average, in Fe2MnAl's symmetry, and the atoms lie up to 0.18 Å from its sites. A learned potential took the relaxation's first steps, and DFT finished it.", "The formation energy is relative to ferromagnetic fcc Ni, ferromagnetic bcc Fe, antiferromagnetic δ-Mn (lower in r²SCAN than its usual form) and fcc Al."]}, "run_times": {"this_property": ["Our DFT code, r²SCAN single point, 24 runs: from 4 s (4 atoms, 1,024 k-points, light settings) to 20 s (8 atoms, 512 k-points, spin-polarised, light settings) on 4 vCPUs, summing to 3.2 min.", "Our DFT code, r²SCAN relaxation, 8 runs (spin-polarised): from 9 s (4 atoms, 9×9×9 k-mesh, 6 steps) to 51 s (4 atoms, 16×16×16 k-mesh, 5 steps) on 4 vCPUs, summing to 3.7 min.", "Our DFT code, r²SCAN single point, 3 runs (8 atoms, 512 k-points, spin-polarised, light settings): 19 to 65 s each on 4 vCPUs, summing to 1.8 min.", "Our DFT code, r²SCAN single point with band energies (8 atoms, 968 k-points, bands at 205 k-points, spin-polarised): 50 s on 4 vCPUs (AMD EPYC).", "The learned potential PET-OMat, first guess at the structure, which DFT may not use (8 atoms): 13 s on 4 vCPUs (AMD EPYC).", "Our DFT code, r²SCAN single point, 19 runs (spin-polarised): from 9 s (8 atoms, 100 k-points) to 41 s (16 atoms, 256 k-points, light settings) on 4 vCPUs (AMD EPYC), summing to 6.0 min.", "Our DFT code, r²SCAN single point, 11 runs (spin-polarised): from 10 s (16 atoms, 250 k-points, light settings) to 9.1 min (64 atoms, 5×5×5 k-mesh) on 16 vCPUs (AMD EPYC), summing to 20 min.", "Our DFT code, r²SCAN relaxation, 9 runs (spin-polarised): from 18 s (8 atoms, 968 k-points, 5 steps) to 8.2 min (64 atoms, 4×4×4 k-mesh, 4 steps) on 16 vCPUs (AMD EPYC), summing to 26 min.", "Our DFT code, r²SCAN relaxation, 2 runs (8 atoms, spin-polarised): 13 s (150 k-points, 5 steps) and 35 s (192 k-points, 10 steps) on 4 vCPUs (AMD EPYC).", "Our DFT code, r²SCAN single point with band energies (4 atoms, 17×17×17 k-mesh, bands at 424 k-points, spin-polarised): 11 s on 16 vCPUs (AMD EPYC).", "The learned potential PET-OMat, relaxations of the shaken end members, with the choice of their supercell (64 atoms): 30 s on 4 vCPUs (AMD EPYC).", "icet and the learned potential PET-OMat, search for a special quasirandom structure, and its relaxation to start DFT from (64 atoms): 68 s on 4 vCPUs (AMD EPYC).", "Our DFT code, r²SCAN relaxation, unconverged (64 atoms, 4×4×4 k-mesh, spin-polarised, 6 steps): 17 min on 16 vCPUs (AMD EPYC).", "Together these used 18 vCPU-hours.", "Its runs, timed or not, include those on its pure end members."]}}